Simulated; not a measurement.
{"formula": "Li2Cu2PaTe4", "space_group": "C2/m", "property": "relaxed structure and formation energy", "method": {"name": "r²SCAN+rVV10", "program": "dft", "known_error": "On compounds of Pa to Cm in our tests, with or without rVV10, it missed over 50 measured formation enthalpies by 0.07 to 0.08 eV per atom and 147 volumes by 2.2% on average. Its competing phases and elements may have used any of our builds. Put on one zero, their energies agreed within 0.13 meV per atom in nine of ten, but about one magnetic run in fifty ended in another state."}, "notes": ["A learned potential took the relaxation's first steps, and DFT finished it. No distortion of lower symmetry was looked for, except any that an order of spins or orbitals brings, so the crystal may be unstable against one.", "The values with spin–orbit coupling rest on a further run, with no atom moved and the spins started along c. All the others leave it out. With Pa to Cm we haven't tested the coupling's effect on the formation energy against measurement, and it can differ much between functionals and between programs.", "The hull is built from a list of measured and predicted phases of these elements, in the same method. Most of those were relaxed by a learned potential and then loosely by DFT, which in a few left the potential's cell as it was.", "In our tests the cohesive energies of 22 transition metals missed by 0.4 eV per atom on average, and a compound carries its elements' errors in proportion.", "In our tests the cohesive energies of Th to Cm missed by up to 1 eV per atom.", "A label such as Te1 counts that element's sites, in the structure's order.", "The formation energy is relative to bcc Li, fcc Cu, tetragonal Pa and trigonal Te.", "Our list of phases has no other structure of this formula, so none was compared.", "Few compounds of Pa have been made, so a missing competing phase is likelier than usual.", "A partly filled 5f shell has several states in r²SCAN, and a calculation can end in one that is up to 0.1 eV per atom above the lowest, with another gap and another ranking of the magnetic orders.", "The moments on protactinium are the spins alone, without the orbital moment, which opposes the spin and is usually as large or larger. The real moments on protactinium, and their order, may be quite different, or they may vanish.", "Protactinium has no stable isotope, so this crystal is radioactive.", "Its gap is called direct or indirect in the zone of the magnetic cell, which is twice as large as the crystal's primitive cell and folds its bands.", "r²SCAN+rVV10 can choose the wrong magnetic order, or give one to a crystal that really has none."], "caution": "Some of these results are doubtful; see the notes after them.", "values": {"formation_energy_eV_per_atom": -0.735, "energy_above_hull_meV_per_atom": 50, "cohesive_energy_eV_per_atom": 3.89, "band_gap_eV": 0.38, "gap_is_direct": false, "least_direct_gap_eV": 0.45, "density_g_per_cm3": 6.42, "volume_Å3_per_atom": 25.35, "magnetic_order": "antiferromagnetic", "kind_of_order_is_decided_in_this_method": true, "net_moment_μB_per_formula_unit": 0.0, "formation_energy_with_spin_orbit_eV_per_atom": -0.734, "band_gap_with_spin_orbit_eV": 0.38, "dimensions_of_bonding": 2, "is_polar": false, "nearest_neighbours_Å": {"Cu–Te": 2.63, "Li–Cu": 2.85, "Pa–Te": 3.04}, "neighbours": {"Li": "3 Cu (1 at 2.85 and 2 at 2.99 Å), 4 Te (2 at 2.88 and 2 at 2.94 Å) and 1 Li at 3.46 Å", "Cu": "4 Te (1 at 2.63, 2 at 2.65 and 1 at 2.68 Å), 2 Cu at 2.80 Å, 3 Li (1 at 2.85 and 2 at 2.99 Å) and 2 Pa at 3.55 Å [CuTe₄ tetrahedron, angles 99 to 117°]", "Pa": "6 Te (2 at 3.04 and 4 at 3.06 Å) and 4 Cu at 3.55 Å [PaTe₆ octahedron, angles 83 to 97°]", "Te1": "3 Cu (2 at 2.65 and 1 at 2.68 Å), 2 Li at 2.88 Å and 1 Pa at 3.04 Å", "Te2": "1 Cu at 2.63 Å, 2 Li at 2.94 Å and 2 Pa at 3.06 Å"}, "shortest_distances_of_other_pairs_Å": {"Li–Pa": 3.92}, "lowest_mixture_of_other_formulas": [{"formula": "LiPaTe3", "space_group": "Cmcm", "share_of_atoms": 0.556, "formation_energy_eV_per_atom": -1.04, "structure_is_from": "Alexandria"}, {"formula": "Li2Te", "space_group": "Fm-3m", "share_of_atoms": 0.167, "formation_energy_eV_per_atom": -1.178, "structure_is_from": "the Materials Project"}, {"formula": "Cu7Te4", "space_group": "P-3m1", "share_of_atoms": 0.153, "formation_energy_eV_per_atom": -0.071, "structure_is_from": "OQMD"}, {"formula": "Cu", "share_of_atoms": 0.125}], "energy_above_that_mixture_meV_per_atom": 50}, "structure": {"cell": {"a": 15.442, "b": 4.07, "c": 8.438, "beta": 120.64}, "sites": [["Li", "4i", 0.1206, 0, 0.6889], ["Cu", "4i", 0.3154, 0, 0.012], ["Pa", "2a", 0, 0, 0], ["Te", "4i", 0.2289, 0, 0.2187], ["Te", "4i", 0.4943, 0, 0.7239]], "relaxed_in": "r²SCAN+rVV10", "before_relaxation": {"source": "a calculated one from the Alexandria database", "space_group": "C2/m", "cell": {"a": 15.455, "b": 4.12, "c": 8.76, "beta": 119.82}, "sites": [["Li", "4i", 0.1236, 0, 0.7266], ["Cu", "4i", 0.3193, 0, 0.0103], ["Pa", "2a", 0, 0, 0], ["Te", "4i", 0.228, 0, 0.2106], ["Te", "4i", 0.4934, 0, 0.7317]]}}, "notes_on_the_results": {"notes": ["Through its 4 Te, Li shares edges with 2 Li, 3 Cu and 1 Pa, and corners with 2 Cu and 4 Pa. Through its 4 Te, Cu shares edges with 3 Li, 2 Cu and 2 Pa, and corners with 2 Li, 2 Cu (Cu–Te–Cu 100°) and 1 Pa. Through its 6 Te, Pa shares edges with 2 Li, 4 Cu and 2 Pa, and corners with 8 Li and 2 Cu.", "The strongest bonds, judged by their lengths, form layers, and the shortest contact between those is Li–Li at 3.46 Å.", "Spin–orbit coupling changes the gap by at most a third, and on average narrows the direct gaps by under a third of the least one, so the bands are taken not to be inverted by it.", "In r²SCAN+rVV10, a gap as narrow as this crystal's is often half the real one, or less."]}, "run_times": {"relaxation_and_ground_state": ["The learned potential PET-MAD, first guess at the structure, which DFT may not use (9 atoms): 16 s on 4 vCPUs (Intel Xeon).", "r²SCAN+rVV10 single point (9 atoms, 48 k-points, spin-polarised): 31 s on 4 vCPUs (Intel Xeon).", "r²SCAN+rVV10 single point, 14 runs: from 8 s (9 atoms, 200 k-points, light settings) to 81 s (36 atoms, 60 k-points, spin-polarised, light settings) on 16 vCPUs (Intel Xeon), summing to 7.7 min.", "r²SCAN+rVV10 relaxation, 4 runs (spin-polarised): from 31 s (9 atoms, 400 k-points, 2 steps) to 1.7 min (18 atoms, 216 k-points, 4 steps) on 16 vCPUs (Intel Xeon), summing to 3.4 min.", "r²SCAN+rVV10 single point with band energies, 3 runs (18 atoms, spin-polarised): from 33 s (36 k-points, bands at 10 k-points) to 90 s (216 k-points, bands at 113 k-points) on 16 vCPUs (Intel Xeon), summing to 3.3 min.", "r²SCAN+rVV10+SOC single point with band energies, 2 runs (18 atoms, 36 k-points): 66 s (bands at 10 k-points) and 73 s (with a search for the band edges over many further k-points) on 16 vCPUs (Intel Xeon).", "Together these used 4.5 vCPU-hours."]}}